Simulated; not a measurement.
{"formula": "BaAgAmSe3", "space_group": "Cmcm", "property": "Bader charges", "method": {"name": "r²SCAN+rVV10, with Bader's analysis of the density", "program": "our DFT code", "known_error": "In our tests on over 100 crystals, our DFT code's and VASP's mean charges of an element differed by 0.01 e in the median, and by about 0.3 e at most, in perchlorates, where our DFT code's match a calculation with all the electrons."}, "notes": ["Sites are numbered by element in the order of the structure's list, and are given only where an element's atoms differ by 0.05 e or more.", "A Bader charge is not an oxidation state: in a salt it's usually smaller, and in an alloy it also counts how the atoms share the space.", "Our own script averages the atoms' charges, and gives any maximum of the density on a bond between two like atoms of a non-metal or metalloid to those atoms.", "Electrons between the atoms, as in an electride, count as an atom's unless the density has a maximum there.", "The values leave out spin–orbit coupling.", "The remaining notes are on the crystal's structure and ground state.", "Nearly all the compounds of Am from which the hull is built are copies of like elements' compounds, so a missing competing phase is likelier than usual.", "A partly filled 5f shell has several states in r²SCAN, and a calculation can end in one that is up to 0.1 eV per atom above the lowest, with another gap and another ranking of the magnetic orders. In our tests against measurement, r²SCAN bound trivalent americium too weakly, by about 0.8 eV for each Am atom, and tetravalent by 0.4. So it can make americium divalent where it really isn't.", "The ground state's moments on americium are the spins alone, without the orbital moments that spin–orbit coupling brings. In trivalent americium, the usual kind, the orbital moment cancels the spin, so americium may really have no moment.", "r²SCAN puts the filled 5f levels of americium too high and the empty ones too low, which can close a gap, and then makes its magnetic order unreliable.", "r²SCAN+rVV10 can give a metal moments that are too large, or that the real one lacks, and can choose the wrong order."], "structure": {"cell": {"a": 4.32, "b": 14.1, "c": 10.77}, "sites": [["Ag", "4c", 0, 0.4701, 0.25], ["Ba", "4c", 0, 0.7499, 0.25], ["Am", "4a", 0, 0, 0], ["Se", "4c", 0, 0.08, 0.25], ["Se", "8f", 0, 0.3616, 0.0523]], "relaxed_in": "r²SCAN+rVV10", "starting_structure": "a guess, made by putting other elements into another crystal's structure, with its cell estimated from like compounds, by learned potentials and a fit to DFT's volumes"}, "values": {"mean_charges_e": {"Ag": 0.14, "Ba": 1.46, "Am": 1.61, "Se": -1.07}, "charges_of_unlike_sites_e": {"Se1": -1.03, "Se2": -1.09}, "mean_basin_volumes_Å3": {"Ag": 20.3, "Ba": 27.1, "Am": 20.8, "Se": 31.9}}, "ground_state": {"method": "r²SCAN+rVV10", "program": "our DFT code", "energy_above_hull_meV_per_atom": 0, "magnetic_order": "ferromagnetic"}, "run_times": {"this_property": ["Our DFT code, r²SCAN+rVV10 single point with Bader charges (12 atoms, 288 k-points, spin-polarised): 2.4 min on 16 vCPUs (Intel Xeon)."]}}